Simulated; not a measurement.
{"formula": "InGaTe2", "space_group": "I4/mcm", "property": "electric field gradients and quadrupole couplings", "method": {"name": "r²SCAN+rVV10", "program": "dft", "known_error": "In our tests on 74 crystals, 83 quadrupole couplings of various elements lay typically 10% from the measured ones, and within 25% four times in five, though small ones can be far off."}, "notes": ["The gradients are for atoms at rest. Vzz is the tensor's principal value of largest size. A coupling is the size of eQVzz/h, for the isotope's tabulated quadrupole moment Q (Stone, IAEA, INDC(NDS)-0833, 2021).", "Spin–orbit coupling is left out, which can move the gradients at and beside In and Te. In our tests it moved some heavy elements' by next to nothing, and Bi's in Bi₂Se₃ by over half."], "caution": "Some of these results are doubtful; see the notes after them.", "structure": {"cell": {"a": 8.41, "c": 6.743}, "sites": [["In", "4a", 0, 0, 0.25], ["Ga", "4b", 0, 0.5, 0.25], ["Te", "8h", 0.1717, 0.6717, 0]], "relaxed_in": "r²SCAN+rVV10", "starting_structure": "a calculated one from the Materials Project"}, "values": {"sites": {"In": {"Vzz_1e21_V_per_m2": -0.31, "asymmetry": 0.0, "isotope": "115In", "quadrupole_coupling_size_MHz": 5.75, "highest_NQR_line_MHz": 0.958}, "Ga": {"Vzz_1e21_V_per_m2": -0.2, "asymmetry": 0.0, "Vzz_axis": "along c", "isotope": "69Ga", "quadrupole_coupling_size_MHz": 0.836, "highest_NQR_line_MHz": 0.418}, "Te": {"Vzz_1e21_V_per_m2": -24.9, "asymmetry": 0.66}}}, "ground_state": {"method": "r²SCAN+rVV10", "program": "dft", "energy_above_hull_meV_per_atom": 79, "magnetic_order": "none"}, "notes_on_the_results": {"notes": ["By Löwdin's projections, Ga's p orbital along the axis of Vzz holds 0.59 electrons, and the two across it 0.63 each on average. These counts move charge from anions to cations, so they compare only between sites with like neighbours, and to about 0.03 electron. In our tests an imbalance of under 0.2 electron followed the gradient poorly.", "At In and Te, a coarser mesh of k-points may change the gradient by up to a quarter, or by 0.04 × 10²¹ V/m² where it is small.", "The remaining notes are on the crystal's structure and ground state.", "The ground state's bands, in r²SCAN+rVV10, touch or overlap only slightly, and that functional can close a real gap."]}, "run_times": {"this_property": ["r²SCAN+rVV10 single point with electric field gradients, 2 runs (8 atoms): 9 s (768 k-points) and 13 s (12×12×12 k-mesh) on 16 vCPUs (AMD EPYC).", "r²SCAN+rVV10 single point (8 atoms, 360 k-points): 20 s on 4 vCPUs (AMD EPYC).", "Together these used 7.2 vCPU-minutes."]}}